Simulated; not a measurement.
{"formula": "Li2U4W4O25", "space_group": "C2/c", "property": "orbital make-up of the electronic states", "method": {"name": "r²SCAN, with Löwdin's projections of the states", "program": "our DFT code", "known_error": "In our tests on 61 crystals, our DFT code and VASP agreed within 0.05 eV on a centre and 1 point on a share nine times in ten, but another choice of orbitals often changes a share by 10 to 60% of itself, and typically moves a centre by 0.1 eV, or by 0.3 for an early metal's d and 0.7 for a metal's p."}, "notes": ["Our DFT code projects the states on free atoms' orbitals, made orthogonal by Löwdin's method, and our own script averages over energy, so counts and shares are approximate.", "A shell's centre is the mean energy of the middle 80% of its filled states, over all its element's atoms, and its marks are the means around their 10% and 90% points. Its count includes its share of the bonds, so a formally empty shell has one too.", "What a shell has below the lowest energy that is counted, as in the 2s bands of N, O and F, is left out, so its count can be short.", "Energies are from the valence-band top, and states are counted down to −12 eV. A shell may have gaps between its marks, so its centre is a mean and needn't be a level. Weight in a distant band can pull a mark far out, and the centre too.", "In reality the 5f states of U are much changed by spin–orbit coupling and by correlation, which are left out, so their figures are only a rough guide.", "The shares of the highest filled and the lowest empty state are means over any states that are degenerate with them. Those within 0.3 eV can differ, since a flatter band nearby can outweigh that state.", "The rest of the states lies in shells that aren't named, such as most elements' outer s, or in no orbital, as between the atoms. Most metals' empty p shells aren't projected on, so their neighbours' counts and shares take in part of that weight.", "The d shell of U is wide enough to take in part of the neighbours' states, so its weight in the filled states can be too high.", "These states are calculated without spin–orbit coupling, which would split W 5d.", "The remaining notes are on the crystal's structure and ground state.", "Where empty 5f levels set the gap, that in r²SCAN can be far narrower than a hybrid functional's, and we haven't tested it against measurement.", "With spin–orbit coupling a gap in r²SCAN is usually too narrow, so it needn't be nearer the real one than the gap without."], "caution": "The crystal's structure or ground state is in some doubt; see the notes after the results.", "values": {"filled_shells": {"U 6d": {"electrons_per_atom": 1.6, "centre_eV": -3.24, "lower_mark_eV": -4.8, "upper_mark_eV": -1.8}, "U 5f": {"electrons_per_atom": 2.5, "centre_eV": -1.78, "lower_mark_eV": -3.4, "upper_mark_eV": -0.3}, "W 5d": {"electrons_per_atom": 3.1, "centre_eV": -3.96, "lower_mark_eV": -5.3, "upper_mark_eV": -2.4}, "O 2p": {"electrons_per_atom": 4.6, "centre_eV": -2.31, "lower_mark_eV": -4.5, "upper_mark_eV": -0.6}}, "shares_within_0.3_eV_of_the_valence_band_top_percent": {"O 2p": 78, "U 5f": 15, "the rest": 6}, "shares_within_0.3_eV_of_the_conduction_band_bottom_percent": {"U 5f": 93, "O 2p": 4, "W 5d": 2, "the rest": 1}, "shares_of_the_highest_filled_state_percent": {"O 2p": 76, "U 5f": 17, "the rest": 7}, "shares_of_the_lowest_empty_state_percent": {"U 5f": 97, "O 2p": 2, "W 5d": 1}}, "structure": {"cell": {"a": 14.016, "b": 6.353, "c": 22.274, "beta": 98.95}, "sites": [["Li", "8f", 0.108, 0.461, 0.446], ["U", "4a", 0, 0, 0], ["U", "4e", 0, 0.0458, 0.25], ["U", "8f", 0.2072, 0.0458, 0.6556], ["W", "8f", 0.0807, 0.5033, 0.1873], ["W", "8f", 0.2203, 0.0063, 0.9125], ["O", "4e", 0, 0.4379, 0.25], ["O", "8f", 0.0095, 0.4824, 0.8739], ["O", "8f", 0.0151, 0.2724, 0.4822], ["O", "8f", 0.0875, 0.2103, 0.7124], ["O", "8f", 0.0912, 0.0407, 0.3168], ["O", "8f", 0.1074, 0.2105, 0.1906], ["O", "8f", 0.1128, 0.0461, 0.5867], ["O", "8f", 0.1131, 0.0747, 0.9443], ["O", "8f", 0.189, 0.4282, 0.6509], ["O", "8f", 0.1924, 0.4814, 0.0241], ["O", "8f", 0.1985, 0.2834, 0.4024], ["O", "8f", 0.2042, 0.4608, 0.275], ["O", "8f", 0.23, 0.2679, 0.8752]], "relaxed_in": "r²SCAN", "starting_structure": "a measured one from the Crystallography Open Database"}, "ground_state": {"method": "r²SCAN", "program": "our DFT code", "energy_above_hull_meV_per_atom": 0, "magnetic_order": "none"}, "notes_on_the_results": {"notes": ["The remaining notes are on the crystal's structure and ground state.", "The ground state's band edges weren't searched for again with spin–orbit coupling, so its gap with that may be too wide."]}, "run_times": {"this_property": ["Our DFT code, r²SCAN single point with density of states (70 atoms, 75 k-points, 300-point k-mesh for the density of states): 19 min on 16 vCPUs (Intel Xeon)."]}}